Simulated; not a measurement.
{"formula": "Pr5Si2O8(SeO3)3F", "space_group": "P-1", "property": "point defect", "of": {"defect": "F vacancy"}, "method": {"name": "DD-RSH-CAM supercell at one k-point, with the atoms held where r²SCAN left them after a search in PBEsol, and corrected for its size", "program": "VASP 6.6.1, with our DFT code for the band gap and the permittivities, and pydefect 0.10.1 for the correction", "known_error": "Seven anion vacancies' levels were 0.2 eV from measured ones on average."}, "notes": ["Charges from +1 to −3 were calculated, in a supercell of 112 atoms whose images lie 9.9 Å apart. There, at one mean-value k-point, away from Γ, VASP relaxed eleven defect structures with PBEsol, and then, with r²SCAN, the best at each charge that the defect held. A relaxation stops, often at its first step in the second functional, once it is predicted to gain under 4 meV more in the first or 8 meV in the second, and that gain is counted. One that runs out of steps may have up to 50 meV left. The size correction (after Kumagai and Oba) uses a static permittivity of 10.9 to 17.3 by axis.", "VASP then ran DD-RSH-CAM on five of the defect's structures and on the perfect cell, with the atoms held. Those are the states that were stable in r²SCAN or might become so, and the hybrid hasn't tested any other charge. The valence-band top is the perfect cell's highest level, moved by r²SCAN's step from its k-point to the true top, and the gap of 7.2 eV is DD-RSH-CAM's by our DFT code. The 4f electrons of Pr are held in the core, so any band edge, level or trapping that they would bring is left out. DD-RSH-CAM's share of exact exchange falls from 100% at short range to 28% at long range, which is the inverse of the crystal's electronic permittivity, and is half way between at 0.4 Å.", "A charge more negative than −1 would be unusual for this defect, and isn't counted.", "Only the nearest neighbours are listed, so longer bonds may be left out.", "In our tests on nine oxides of Zn, Cd or main-group metals, DD-RSH-CAM's gap was always wider than the measured one, by 0.7 eV on average. So this gap may be too wide, and levels may lie nearer one edge or both than is given.", "The remaining notes are on the crystal's structure and ground state.", "Pr is calculated as trivalent, with its 4f electrons held in the core, so their moment and levels are left out. Its PAW file is pslibrary's, regenerated with an added f projector that was set by agreement with VASP.", "Pr's filled 4f level can really lie above the anions' bands, and narrow the gap greatly.", "The gap in r²SCAN is usually too narrow, unless a real 4f level lies inside it."], "caution": "Some of these results are doubtful; see the notes after them.", "values": {"host_band_gap_eV": 7.17, "stable_charges": null, "transition_levels": [{"charges": "+1/-1", "above_valence_band_eV": null, "below_conduction_band_eV": null}]}, "structure": {"cell": {"a": 7.059, "b": 9.865, "c": 12.927, "alpha": 70.55, "beta": 76.87, "gamma": 69.47}, "sites": [["Pr", "2i", 0.0951, 0.1365, 0.3961], ["Pr", "2i", 0.298, 0.9738, 0.7365], ["Pr", "2i", 0.2983, 0.4185, 0.6228], ["Pr", "2i", 0.3107, 0.9197, 0.1441], ["Pr", "2i", 0.3524, 0.4701, 0.2605], ["Si", "2i", 0.1183, 0.7229, 0.3832], ["Si", "2i", 0.4779, 0.7941, 0.5287], ["Se", "2i", 0.0836, 0.6273, 0.8386], ["Se", "2i", 0.0869, 0.226, 0.8924], ["Se", "2i", 0.464, 0.2932, 0.0264], ["O", "2i", 0.0214, 0.9053, 0.3448], ["O", "2i", 0.0227, 0.0852, 0.8733], ["O", "2i", 0.0296, 0.6277, 0.3326], ["O", "2i", 0.0896, 0.6615, 0.5178], ["O", "2i", 0.0944, 0.8019, 0.7617], ["O", "2i", 0.0961, 0.3772, 0.2289], ["O", "2i", 0.143, 0.1614, 0.0221], ["O", "2i", 0.2456, 0.905, 0.526], ["O", "2i", 0.293, 0.5151, 0.78], ["O", "2i", 0.3224, 0.1947, 0.8112], ["O", "2i", 0.3542, 0.6904, 0.3185], ["O", "2i", 0.3626, 0.6732, 0.0881], ["O", "2i", 0.3778, 0.1703, 0.587], ["O", "2i", 0.4284, 0.1968, 0.3692], ["O", "2i", 0.4388, 0.692, 0.8711], ["O", "2i", 0.4537, 0.8987, 0.9499], ["O", "2i", 0.4916, 0.3879, 0.4418], ["F", "2i", 0.3468, 0.0482, 0.2565]], "relaxed_in": "r²SCAN", "starting_structure": "a calculated one from the Materials Project"}, "ground_state": {"method": "r²SCAN", "program": "our DFT code", "energy_above_hull_meV_per_atom": 0, "magnetic_order_without_4f_moments": "none"}, "notes_on_the_results": {"notes": ["The study in r²SCAN has these doubts. At a charge of −1, but for the move of the conduction-band bottom to HSE06's, electrons are bound hardly more deeply than in the perfect crystal, if at all, and may lie on the host. So that charge isn't counted. At a charge of −3, but for the move of the conduction-band bottom to HSE06's, electrons are bound hardly more deeply than in the perfect crystal, if at all, and may lie on the host. So that charge isn't counted. Whether a charge more negative than +1 is stable isn't known, since that turns on an energy that this method can't give. The hybrid ran only on its structures, so a level beside a charge of −1 and −3 isn't settled here either.", "As the Fermi level rises through the gap, the defect's charge seems to go from +1 to −1, then −3. (+1/−1) isn't settled, and came out 4.87 eV above the valence-band top and 2.31 eV below the conduction-band bottom. It takes more than one electron at once (negative U), and there the charge 0 lies 0.67 eV higher. (−1/−3) isn't settled, and came out 5.18 eV above the valence-band top and 1.99 eV below the conduction-band bottom. It takes more than one electron at once (negative U), and there the charge −2 lies 0.56 eV higher.", "Counting from the valence-band top, the study from r²SCAN's energies, in HSE06's gap of 5.6 eV, has (+1/−1) at 3.68 eV; (−1/−3) at 3.99 eV. That puts (+1/−1) 1.91 eV and (−1/−3) 1.59 eV below HSE06's conduction-band bottom. Not all of that study's levels are settled.", "At a charge of +1, its 3 nearest Pr (at first 2.33 to 2.46 Å away) move by up to 0.2 Å outwards, and its 2 nearest O (at first 2.65 to 2.69 Å away) move by 0.1 to 0.8 Å inwards. At a charge of −1, its 3 nearest Pr (at first 2.33 to 2.46 Å away) move by up to 0.2 Å outwards and 0.1 Å inwards, and its 2 nearest O (at first 2.65 to 2.69 Å away) move by 0.1 to 0.6 Å inwards. At a charge of −3, one Se atom nearby moves 1.0 Å, and then has 1 O at 1.83 Å.", "At a charge of −3, DD-RSH-CAM leaves a force of 2.5 eV/Å, net of any in the perfect cell, on an atom, so that state might gain up to some tenths of an eV by relaxing.", "At a charge of −3 the defect has more electrons than its kind usually holds. The extra electrons may be trapped on the host's atoms beside it, and no run shows whether they would be lower if trapped far away."]}, "run_times": {"this_property": ["Our DFT code, r²SCAN DFPT permittivity and Born charges with their ground state (56 atoms, 18 k-points, 32-point k-mesh for the field's response in a reduced basis): 19 min on 16 vCPUs (Intel Xeon).", "Our DFT code, RPA@r²SCAN dielectric matrix at one q-point with its ground state (56 atoms, 2 k-points, 3,290 empty bands, 100 eV screening cutoff): 7.6 min on 16 vCPUs (Intel Xeon).", "Our DFT code, DD-RSH-CAM single point (56 atoms, 8 k-points): 7.7 min on 32 vCPUs (Intel Xeon).", "Our DFT code, DD-RSH-CAM's screened stand-in single point with band energies (56 atoms, 8 k-points, bands at 5 k-points): 14 min on 32 vCPUs (Intel Xeon).", "Our DFT code, r²SCAN single point (56 atoms, 18 k-points): 17 s on 16 vCPUs (AMD EPYC).", "Our DFT code, HSE06 single point with band energies (56 atoms, 8 k-points, bands at 5 k-points): 8.6 min on 32 vCPUs (AMD EPYC).", "Our DFT code, r²SCAN single point with band energies (56 atoms, 24 k-points, bands at 4 k-points): 16 s on 16 vCPUs (AMD EPYC).", "Our DFT code, r²SCAN DFPT Γ-point phonons, permittivity and Born charges with their ground state (56 atoms, 18 k-points, 32-point k-mesh for the field's response in a reduced basis): 3.9 h on 16 vCPUs (AMD EPYC).", "pydefect, finite-size charge corrections, 16 runs: 2 to 3 s each on 4 vCPUs, summing to 35 s.", "Its runs, timed or not, include those on the perfect crystal, and the semilocal search for the defect's structures."]}}